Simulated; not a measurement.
{"formula": "ZrO2", "space_group": "P2_1/c", "property": "relaxed structure and ground state", "method": {"name": "optB86b-vdW", "program": "VASP 6.6.1", "in_general": "The crystal is relaxed with density functional theory in VASP, a plane-wave PAW code, using optB86b-vdW, a nonlocal van der Waals functional, with spin. DFT starts from a learned potential's guess (PET-MAD or PET-OMat) where that lies near the starting structure, and from the starting structure too where the guess goes far. A few collinear magnetic orders are tried wherever a moment survives, and the relaxation keeps the starting symmetry unless such an order lowers it. All this is at 0 K, for perfectly ordered crystals, without zero-point energy, spin–orbit coupling or a Hubbard U. VASP gives the energies, forces and stresses, and our own optimiser moves the atoms and the cell, with the stress corrected for the finite cutoff."}, "structure": {"cell": {"a": 5.138, "b": 5.248, "c": 5.302, "beta": 99.2}, "sites": [["Zr", "4e", 0.223, 0.0421, 0.2904], ["O", "4e", 0.0527, 0.7414, 0.5192], ["O", "4e", 0.4256, 0.1561, 0.6651]], "relaxed_in": "optB86b-vdW", "starting_structure": "a measured one from the Crystallography Open Database", "before_relaxation": {"space_group": "P2_1/c", "cell": {"a": 5.148, "b": 5.21, "c": 5.316, "beta": 99.21}, "sites": [["Zr", "4e", 0.2247, 0.0399, 0.2909], ["O", "4e", 0.051, 0.7401, 0.522], ["O", "4e", 0.432, 0.171, 0.658]]}}, "values": {"volume_Å3_per_atom": 11.76, "density_g_per_cm3": 5.8, "formation_energy_eV_per_atom": -3.646, "band_gap_eV": 3.64, "least_direct_gap_eV": 3.69, "magnetic_order": "none"}, "measured": ["Measured at 298 K: a = 5.148 Å, b = 5.210 Å, c = 5.316 Å and β = 99.21° (Suzuki-Muresan et al., Journal of Applied Crystallography, 2010; COD 2300296). The relaxed volume is 0.3% larger. In the measured cell, the relaxed fractional coordinates put every atom within 0.10 Å of its measured place."], "notes_on_the_results": {"notes": ["Relaxed ZrO₂: space group P2_1/c, 12 atoms in the primitive cell, 11.76 Å³ per atom, 5.80 g/cm³", "Neighbours: Zr has 7 O at 2.06 to 2.25 Å. O1 has 4 Zr (1 at 2.16, 1 at 2.19 and 2 at 2.25 Å). O2 has 3 Zr (2 at 2.06 and 1 at 2.17 Å). The shortest Zr–Zr distance is 3.35 Å.", "Formation energy: −3.646 eV per atom, from hcp Zr (space group P6_3/mmc) and O₂ molecules.", "Magnetism: no moments survive from a start with parallel spins.", "Band gap (optB86b-vdW): 3.64 eV, indirect, from Γ to the zone-boundary point k = (0.5, 0, 0). The least direct gap is 3.69 eV, at a point near k = (0.45, 0, 0.14). Here k is in the reciprocal axes of the conventional cell."]}, "run_times": {"this_calculation": ["VASP, optB86b-vdW single point, 2 runs (12 atoms): 49 s (144 k-points) and 60 s (36 k-points, spin-polarised, light settings) on 16 vCPUs.", "The learned potential PET-OMat, finite-difference Hessian to precondition DFT's relaxation (12 atoms): 14 s on 4 vCPUs (AMD EPYC).", "VASP, optB86b-vdW relaxation (12 atoms, 36 k-points, 3 steps): 2.3 min on 16 vCPUs (AMD EPYC).", "VASP, optB86b-vdW single point with band energies (12 atoms, 72 k-points, bands at 189 k-points): 2.5 min on 16 vCPUs (Intel Xeon).", "Together these used 1.8 vCPU-hours."]}}